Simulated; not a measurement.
{"formula": "CrB", "space_group": "I4_1/amd", "property": "Bader charges", "method": {"name": "r²SCAN, with Bader's analysis of the density", "program": "our DFT code", "known_error": "In our tests on over 100 crystals, our DFT code's and VASP's mean charges of an element differed by 0.01 e in the median, and by about 0.3 e at most, in perchlorates, where our DFT code's match a calculation with all the electrons."}, "notes": ["A Bader charge is not an oxidation state: in a salt it's usually smaller, and in an alloy it also counts how the atoms share the space.", "Our own script averages the atoms' charges, and gives any maximum of the density on a bond between two like atoms of a non-metal or metalloid to those atoms.", "Electrons between the atoms, as in an electride, count as an atom's unless the density has a maximum there."], "caution": "The crystal's structure or ground state is in some doubt; see the notes after the results.", "values": {"mean_charges_e": {"Cr": 0.84, "B": -0.84}, "mean_basin_volumes_Å3": {"Cr": 8.6, "B": 7.8}}, "structure": {"origin_choice": 2, "cell": {"a": 2.907, "c": 15.594}, "sites": [["Cr", "8e", 0, 0.25, 0.0724], ["B", "8e", 0, 0.25, 0.2174]], "relaxed_in": "r²SCAN", "starting_structure": "a calculated one from the Materials Project"}, "ground_state": {"method": "r²SCAN", "program": "our DFT code", "energy_above_hull_meV_per_atom": 0, "magnetic_order": "antiferromagnetic", "kind_of_order_is_decided_in_this_method": false}, "notes_on_the_results": {"notes": ["The remaining notes are on the crystal's structure and ground state.", "The magnetic order is undecided, since the lowest states are too close to rank with confidence. DFT often gives a metal weak moments that the real one lacks, so this one's may not be real."]}, "run_times": {"this_property": ["Our DFT code, r²SCAN single point with Bader charges (16 atoms, 800 k-points, spin-polarised): 53 s on 16 vCPUs (AMD EPYC)."]}}